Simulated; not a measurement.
{"formula": "YPdCu2Ga4", "space_group": "R-3m", "property": "electric field gradients and quadrupole couplings", "method": {"name": "r²SCAN", "program": "our DFT code", "known_error": "In our tests on 74 crystals, 83 quadrupole couplings of various elements lay typically 10% from the measured ones, and within 25% four times in five, though small ones can be far off."}, "notes": ["The gradients are for atoms at rest. Vzz is the tensor's principal value of largest size. A coupling is the size of eQVzz/h, for the isotope's tabulated quadrupole moment Q (Stone, IAEA, INDC(NDS)-0833, 2021). A site's number counts its element's sites in the structure's order.", "The gradient at Pd is what is left of large parts that cancel. In our repeats of gradients over 0.3 × 10²¹ V/m² that passed our other checks, our DFT code's and VASP's sizes differed by over a quarter at 3 of 36 sites of Pd and 12 of 55 of Pt."], "caution": "Some of these results are doubtful; see the notes after them.", "values": {"sites": {"Y": {"Vzz_1e21_V_per_m2": -0.81, "asymmetry": 0.0}, "Pd": {"Vzz_1e21_V_per_m2": -3.71, "asymmetry": 0.0, "isotope": "105Pd", "quadrupole_coupling_size_MHz": 59.2, "highest_NQR_line_MHz": 17.8}, "Cu": {"Vzz_1e21_V_per_m2": 0.37, "asymmetry": 0.0, "Vzz_axis": "along c", "isotope": "63Cu", "quadrupole_coupling_size_MHz": 1.98, "highest_NQR_line_MHz": 0.988}, "Ga1": {"Vzz_1e21_V_per_m2": 4.6, "asymmetry": 0.0, "isotope": "69Ga", "quadrupole_coupling_size_MHz": 19.0, "highest_NQR_line_MHz": 9.51}, "Ga2": {"Vzz_1e21_V_per_m2": -0.86, "asymmetry": 0.0, "isotope": "69Ga", "quadrupole_coupling_size_MHz": 3.56, "highest_NQR_line_MHz": 1.78}}}, "structure": {"cell": {"a": 4.136, "c": 26.535}, "sites": [["Y", "3a", 0, 0, 0], ["Pd", "3b", 0, 0, 0.5], ["Cu", "6c", 0, 0, 0.2395], ["Ga", "6c", 0, 0, 0.1247], ["Ga", "6c", 0, 0, 0.4005]], "relaxed_in": "r²SCAN", "starting_structure": "a calculated one from the Alexandria database"}, "ground_state": {"method": "r²SCAN", "program": "our DFT code", "energy_above_hull_meV_per_atom": 103, "magnetic_order": "none"}, "notes_on_the_results": {"notes": ["By Löwdin's projections, Cu's d orbitals hold 9.71 electrons, and dxy + dx²−y² − (dxz + dyz)/2 − dz² is −0.06, with z along the axis of Vzz. These counts move charge from anions to cations, so they compare only between sites with like neighbours, and to about 0.03 electron. A positive imbalance makes Vzz more positive, but uneven p orbitals, which aren't counted, often outweigh it.", "At Y, Pd, Ga1 and Ga2, a coarser mesh of k-points may change the gradient by up to a quarter, or by 0.04 × 10²¹ V/m² where it is small."]}, "run_times": {"this_property": ["Our DFT code, r²SCAN single point with electric field gradients (8 atoms, 3,200 k-points): 13 s on 16 vCPUs (AMD EPYC).", "Our DFT code, r²SCAN single point with electric field gradients (8 atoms, 1,350 k-points): 41 s on 4 vCPUs (Intel Xeon).", "Our DFT code, r²SCAN single point (8 atoms, 722 k-points): 38 s on 4 vCPUs (Intel Xeon).", "Together these used 8.7 vCPU-minutes."]}}